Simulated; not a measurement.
{"film": "amorphous In–Ga–Zn oxide (In:Ga:Zn = 1:3:2)", "defect": "an oxygen vacancy", "method": "Plane-wave PAW DFT in VASP 6.6.1, with the potentials In_d, Ga_d_GW, Zn, O and H, at 450 eV, in a periodic amorphous cell of about 72 metal atoms, made self-consistent at the one k-point (¼, ¼, ¼). Each run begins with a rough one in PBEsol, which in a charged cell gives a BRMIX warning, as it starts from neutral atoms. Every run is a single point at a structure that r²SCAN relaxed in our DFT code, in a cell that a learned potential had quenched. A defect's structure is a minimum from a search about one site. It needn't be the lowest there, nor its charge the stable one. The cell has one defect for about 100 O, and a uniform background cancels any charge. Its O are matched to the perfect film's by the least movement, which also names any vacant site, and a distance from the defect is from the nearest of that site and its H. r²SCAN and LAK are meta-GGAs, and HSE06 is a screened hybrid. A quadrupole coupling, as NMR sees it, is C_Q = eQV_zz/h, where V_zz is the largest principal value in size of the electric field gradient at the nucleus, with the atoms at rest and no spin. η is that tensor's asymmetry, from 0 to 1, and near 1 the sign of C_Q means little. Q is 2.85783 for ²H, −25.58 for ¹⁷O, 772 for ¹¹⁵In, 107 for ⁷¹Ga and 122 for ⁶⁷Zn, in mb (Pyykkö, Mol. Phys. 116, 1328, 2018), the last good to 8%. The cores are frozen, so their polarisation is left out. The atoms described are any H, any hydroxyl's O, the nearest metal to any H on metal and, where electrons are trapped, the nearby metal or pair of metals whose spheres gain most s electrons in r²SCAN. Beside an H, those must also match the metals that hold the electrons in our DFT code. If that leaves no O or no metal, the most changed one is added, which is that within 4 Å whose 1s level the defect moves most, up or down. In, Ga and Zn count as bonded to O within 2.65, 2.35 and 2.5 Å, and to H within 2.45, 2.2 and 2.25, and H to O within 1.3.", "film's_making": "The film is modelled by 8 cubic, periodic and stoichiometric cells of 168 atoms, with no surface and no hydrogen of their own. A learned potential cooled each from a melt, at 10 K/ps from 1,900 to 700 K, at no pressure. r²SCAN relaxed the cells to zero pressure, though a cube keeps a shear stress of about 1 GPa, and aged them: it put a vacancy (neutral, and +2) or a proton at each O, or a hydride beside each metal atom, relaxed, undid that and relaxed again, and kept any form that was over 0.04 eV lower with no O–O or metal–metal bond. A wider search can still find lower ones. A sputtered or ALD film isn't made so, and its structure may differ.", "known_errors": "Against PySCF's r²SCAN with all electrons in 11 small molecules, the gradients at In, Ga and Zn were on average 10 to 12% too small with the usual potentials, and 2 to 4% with semicore ones, which free the next s and p shells. With either they were about 4% too small at O, and 3% too large at H. In four cells of amorphous InGaZnO₄, semicore potentials raised In's by 10%, Ga's by 9% and Zn's by 4%. No value here is corrected for that. In five defects' cells with the usual potentials, a cutoff of 600 eV or four k-points moved an element's in r²SCAN by under 1% on average. No larger cell was tried, and no second code has repeated a film.", "lab_check": "Against seven measured couplings of Zn, Ga and O in crystalline oxides and hydroxides, r²SCAN's median miss was 20%, which misses our bar of 15%, LAK's 20% and HSE06's 18%. r²SCAN's were 20 to 26% too small at three Ga, 43% at the one Zn, and up to 17% too large at three O. With semicore potentials, which we tried afterwards, its median miss was 18%. We found none at In or H, or in a film.", "series": "Quadrupole couplings: oxygen vacancies in amorphous In–Ga–Zn oxide (In:Ga:Zn = 1:3:2)", "cell": {"name": "cell 3, site 72", "atoms_with_no_defect": "In12 Ga36 Zn24 O96", "side_Å": 12.78, "film's_density_g/cm³": 5.48}, "charge": "+2", "metals_about_the_vacant_site_in_the_perfect_film": "In2Zn", "atoms_within_4_Å_of_the_defect_or_described_below,_by_their_numbers_in_this_cell,_xyz_in_Å": "the vacant site: 0.00 0.00 0.00; O 160: -1.75 -0.60 -0.97; In 8: 0.00 -0.93 -2.02; O 143: 1.58 -1.68 -0.65; In 3: 1.87 -0.98 1.34; Zn 70: -1.07 2.48 0.44; O 79: 1.47 0.79 2.57; O 98: 3.00 0.75 0.49; O 99: 0.98 2.95 0.42; O 74: 1.73 0.17 -2.61; O 103: -0.77 2.58 -1.62; O 164: -1.06 1.84 2.35; O 73: 0.57 -1.54 2.91; Ga 45: -0.20 0.45 3.36; O 158: -2.96 1.79 0.43; Ga 27: 2.20 2.20 1.64; Ga 24: -2.74 -2.15 -0.47; Ga 22: -3.29 0.70 -1.12; O 80: -0.52 -3.07 -1.71; Zn 64: -1.20 -2.21 2.57; Zn 58: 3.02 1.42 -1.36; O 120: -1.86 -2.94 0.96; Ga 15: 1.15 -3.48 -0.99; O 111: -1.84 -0.50 3.40; Ga 40: 0.80 3.62 -1.43; Zn 63: -3.03 0.80 2.45", "about_this_form": ["The film doesn't go back once this defect is undone, so its changes include a lasting rearrangement."], "nuclei": [{"nucleus": "¹⁷O of atom 98", "is": "the most changed O within 4 Å", "neighbours_(and_how_many_O_each_metal_has)": "Ga at 1.89 Å (4 O), Zn at 1.97 Å (4 O), Ga at 2.01 Å (5 O), In at 2.23 Å (5 O)", "from_the_defect_Å": 3.13, "in_the_perfect_film": "Ga at 1.88 Å (5 O), Zn at 1.91 Å (4 O), Ga at 2.00 Å (5 O), In at 2.19 Å (6 O)", "moved_from_there_Å": 0.14, "in_the_perfect_film_in_r²SCAN": {"C_Q_MHz": -2.32, "η": 0.4}, "C_Q_MHz": {"r²SCAN": -1.9, "LAK": -1.88, "HSE06": -1.9}, "η": {"r²SCAN": 0.61, "LAK": 0.57, "HSE06": 0.68}}, {"nucleus": "⁶⁷Zn of atom 70", "is": "the most changed metal within 4 Å", "neighbours": "O at 2.01, 2.01, 2.09, 2.10 and 2.21 Å; nearest metal Ga at 2.88 Å", "from_the_defect_Å": 2.74, "in_the_perfect_film": "O at 1.93, 1.97, 2.00, 2.10 and 2.38 Å; nearest metal Ga at 3.04 Å", "moved_from_there_Å": 0.8, "in_the_perfect_film_in_r²SCAN": {"C_Q_MHz": 16.9, "η": 0.17}, "C_Q_MHz": {"r²SCAN": 29.6, "LAK": 30.4, "HSE06": 29.7}, "η": {"r²SCAN": 0.07, "LAK": 0.07, "HSE06": 0.08}}], "other_atoms_within_4_Å": {"columns": "the atom (and its neighbours), its distance from the defect in Å, C_Q in MHz in the perfect film in r²SCAN, the same here in r²SCAN, LAK and HSE06, and η here in r²SCAN", "rows": ["O 160 (InGa2) 2.09 3.15 4.84 4.44 5.12 0.49", "In 8 (5 O, was 6 O) 2.22 261 204 201 213 0.84", "O 143 (In2Ga, was In3Ga) 2.39 -2.62 4.05 3.82 4.24 0.90", "In 3 (5 O, was 6 O) 2.50 112 -150 -148 -160 0.37", "O 79 (InGa2) 3.06 -4.11 4.22 3.87 4.46 0.72", "O 99 (Ga3Zn) 3.13 3.31 -3.33 -3.14 -3.46 0.38", "O 74 (In2GaZn) 3.13 3.14 -3.47 -3.29 -3.64 0.88", "O 103 (Ga2Zn) 3.15 4.82 -4.90 -4.61 -5.10 0.87", "O 164 (Ga2Zn2, was Ga2Zn) 3.16 4.42 3.48 3.38 3.57 0.76", "O 73 (InGaZn2) 3.34 1.45 -1.77 -1.73 -1.83 0.91", "Ga 45 (5 O) 3.40 -14.6 -20.0 -20.3 -20.7 0.29", "O 158 (Ga2Zn2) 3.49 3.06 -2.32 -2.26 -2.43 0.37", "Ga 27 (5 O) 3.51 -11.4 -9.8 -9.8 -10.2 0.64", "Ga 24 (4 O) 3.52 28.1 38.1 38.4 39.2 0.24", "Ga 22 (5 O) 3.55 23.3 -18.2 -18.3 -18.8 0.98", "O 80 (InGa2) 3.55 -2.76 -2.76 -2.62 -2.88 0.66", "Zn 64 (4 O) 3.60 18.7 20.8 21.0 21.2 0.72", "Zn 58 (4 O) 3.60 28.2 28.2 28.7 29.0 0.84", "O 120 (Ga2Zn) 3.60 6.15 5.91 5.52 6.11 0.53", "Ga 15 (4 O) 3.79 -19.4 -18.9 -19.0 -19.8 0.98", "O 111 (InGaZn2) 3.90 -2.04 -2.40 -2.31 -2.55 0.75", "Ga 40 (5 O) 3.97 -16.8 -11.9 -11.8 -12.4 0.56", "Zn 63 (5 O, was 4 O) 3.98 17.3 -18.9 -19.3 -19.6 0.75"]}, "run_times": ["r²SCAN ground state, with core levels and field gradients, in VASP, 2 runs (167 to 168 atoms): 695 to 757 s each on 16 vCPUs (AMD EPYC).", "LAK ground state, with core levels and field gradients, in VASP (167 atoms): 694 s on 16 vCPUs (Intel Xeon).", "HSE06 ground state, with core levels and field gradients, in VASP (167 atoms): 2,698 s on 16 vCPUs (Intel Xeon)."]}